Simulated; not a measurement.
{"formula": "SrIr3Sn2", "space_group": "P6/mmm", "property": "Mössbauer parameters", "of": {"nucleus": "119Sn"}, "method": {"name": "r²SCAN", "program": "dft", "known_error": "In our tests its isomer shifts missed 27 measured ones by 0.12 mm/s on average, and its splittings were typically a quarter off, and too large for tin(II)."}, "notes": ["The parameters are for atoms at rest. Velocities are for the γ ray of 23.87 keV. The splitting has the sign of eQVzz, for the excited level's tabulated quadrupole moment Q of −132 mb (Stone, IAEA, INDC(NDS)-0833, 2021).", "The isomer shift is against CaSnO₃ or SnO₂, from the density at the nucleus by a straight line that is fitted to the measured shifts of 27 sites. How well it ranks similar crystals hasn't been tested.", "Spin–orbit coupling is left out, which can move the gradients at and beside Ir and Sn. In our tests it moved some heavy elements' by next to nothing, and Bi's in Bi₂Se₃ by over half."], "values": {"sites": {"Sn": {"isomer_shift_mm_per_s": 1.44, "quadrupole_splitting_mm_per_s": 1.14, "Vzz_1e21_V_per_m2": -13.8, "asymmetry": 0, "Vzz_axis": "along c"}}}, "structure": {"cell": {"a": 5.868, "c": 4.092}, "sites": [["Sr", "1a", 0, 0, 0], ["Ir", "3g", 0.5, 0, 0.5], ["Sn", "2c", "1/3", "2/3", 0]], "relaxed_in": "r²SCAN", "starting_structure": "a calculated one from the Alexandria database"}, "ground_state": {"method": "r²SCAN", "program": "dft", "energy_above_hull_meV_per_atom": 89, "magnetic_order": "none"}, "notes_on_the_results": {"notes": ["By Löwdin's projections, Sn's valence shell holds 1.27 s and 2.76 p electrons, of which the p orbital along the axis of Vzz holds 0.98 electrons, and the two across it 0.89 each on average. These counts move charge from anions to cations, so they compare only between sites with like neighbours, and to about 0.03 electron. In our tests an imbalance of under 0.2 electron followed the gradient poorly. In a few test crystals an s electron was worth about +3.6 mm/s of shift, and a p electron −0.4."]}, "run_times": {"this_property": ["r²SCAN single point with electric field gradients, 2 runs (6 atoms): 40 s (1,936 k-points) and 72 s (3,920 k-points) on 4 vCPUs (Intel Xeon).", "r²SCAN single point (6 atoms, 972 k-points): 26 s on 4 vCPUs (Intel Xeon).", "Together these used 9.2 vCPU-minutes."]}}